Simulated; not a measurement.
{"formula": "C10H16CoO10", "space_group": "P-1", "property": "infrared spectrum", "method": {"name": "r²SCAN+U+rVV10 (U = 2.3 eV on Co), from the harmonic vibrations at Γ and the Born charges, with those charges from Berry phases, and with the electronic permittivity in HSE06", "program": "dft", "known_error": "In our tests of r²SCAN on 200 measured infrared and Raman lines of 41 crystals, half of the frequencies were within 1.6% and nine in ten within 7%, soft ones worst, but no intensity was compared with a measurement; none of those tests was on a magnet."}, "notes": ["In our tests HSE06's electronic permittivity was 5% below the measured one in MnO, and 7 to 25% below PBEsol+U's in four oxides.", "By symmetry, the optical modes are 54Ag, seen in Raman spectra alone; and 54Au, seen in infrared spectra alone.", "Only a few kinds of bond are examined in naming a mode's motion, so it may also stretch others.", "The lines are at their harmonic, transverse frequencies. Stability away from Γ wasn't calculated. Intensities are areas, averaged over directions and for a mole of the formula as it's written. A relative one has the largest as 100, and is null where symmetry forbids the line. Only the main shares of the kinetic energy are given.", "Harmonic stretches of bonds to H lie several per cent above the real ones.", "The remaining notes are on the crystal's structure and ground state.", "In our tests on oxides, the gap in r²SCAN with a U missed measured ones by 0.5 eV on average, and was about as often too wide as too narrow.", "r²SCAN+U+rVV10 can choose the wrong magnetic order, or give one to a crystal that really has none."], "caution": "The crystal's structure or ground state is in some doubt; see the notes after the results.", "structure": {"cell": {"a": 4.816, "b": 5.573, "c": 11.721, "alpha": 93.82, "beta": 93.57, "gamma": 95.48}, "sites": [["Co", "1a", 0, 0, 0], ["H", "2i", 0.0329, 0.7011, 0.6459], ["H", "2i", 0.1594, 0.6915, 0.842], ["H", "2i", 0.2137, 0.366, 0.9232], ["H", "2i", 0.2794, 0.7268, 0.3897], ["H", "2i", 0.3344, 0.3673, 0.5108], ["H", "2i", 0.3951, 0.916, 0.849], ["H", "2i", 0.4528, 0.2943, 0.0132], ["H", "2i", 0.4963, 0.5691, 0.2988], ["C", "2i", 0.018, 0.8324, 0.5819], ["C", "2i", 0.1903, 0.2054, 0.5066], ["C", "2i", 0.1875, 0.7521, 0.2109], ["C", "2i", 0.2096, 0.0376, 0.5893], ["C", "2i", 0.3945, 0.7362, 0.3122], ["O", "2i", 0.0301, 0.3926, 0.7954], ["O", "2i", 0.2628, 0.8206, 0.8926], ["O", "2i", 0.2489, 0.9081, 0.1408], ["O", "2i", 0.2556, 0.3192, 1.0019], ["O", "2i", 0.4059, 0.0589, 0.6792]], "relaxed_in": "r²SCAN+U+rVV10 (U = 2.3 eV on Co)", "starting_structure": "a measured one from the Crystallography Open Database"}, "values": {"infrared_active_lines": 54, "strongest_line_cm-1": 3499, "its_intensity_km_per_mol": 4032, "total_intensity_km_per_mol": 21075, "highest_polar_longitudinal_frequency_cm-1": 3590, "lines": [{"frequency_cm-1": 54, "symmetry": "Au", "relative_intensity": 0, "raman_active": false, "kinetic_energy": "C 41%, O 35%, Co 19%"}, {"frequency_cm-1": 87, "symmetry": "Ag", "relative_intensity": null, "raman_active": true, "kinetic_energy": "O 58%, C 38%", "motion": "turns C₁₀H₈O₆ groups"}, {"frequency_cm-1": 87, "symmetry": "Au", "relative_intensity": 0, "raman_active": false, "kinetic_energy": "O 39%, C 37%, Co 18%"}, {"frequency_cm-1": 100, "symmetry": "Ag", "relative_intensity": null, "raman_active": true, "kinetic_energy": "O 50%, C 38%"}, {"frequency_cm-1": 113, "symmetry": "Ag", "relative_intensity": null, "raman_active": true, "kinetic_energy": "O 72%, C 20%"}, {"frequency_cm-1": 116, "symmetry": "Ag", "relative_intensity": null, "raman_active": true, "kinetic_energy": "C 51%, O 35%"}, {"frequency_cm-1": 130, "symmetry": "Au", "relative_intensity": 1, "raman_active": false, "kinetic_energy": "O 71%"}, {"frequency_cm-1": 138, "symmetry": "Ag", "relative_intensity": null, "raman_active": true, "kinetic_energy": "O 79%"}, {"frequency_cm-1": 154, "symmetry": "Au", "relative_intensity": 0, "raman_active": false, "kinetic_energy": "O 54%, C 30%"}, {"frequency_cm-1": 156, "symmetry": "Ag", "relative_intensity": null, "raman_active": true, "kinetic_energy": "O 75%, C 15%"}, {"frequency_cm-1": 167, "symmetry": "Au", "relative_intensity": 2, "raman_active": false, "kinetic_energy": "O 48%, C 29%, Co 20%"}, {"frequency_cm-1": 180, "symmetry": "Au", "relative_intensity": 1, "raman_active": false, "kinetic_energy": "O 50%, Co 39%"}, {"frequency_cm-1": 182, "symmetry": "Ag", "relative_intensity": null, "raman_active": true, "kinetic_energy": "O 85%"}, {"frequency_cm-1": 202, "symmetry": "Au", "relative_intensity": 2, "raman_active": false, "kinetic_energy": "O 59%, C 20%"}, {"frequency_cm-1": 205, "symmetry": "Au", "relative_intensity": 0, "raman_active": false, "kinetic_energy": "O 63%, Co 22%"}, {"frequency_cm-1": 208, "symmetry": "Ag", "relative_intensity": null, "raman_active": true, "kinetic_energy": "O 73%, C 16%", "motion": "bends C₁₀H₈O₆ groups"}, {"frequency_cm-1": 217, "symmetry": "Ag", "relative_intensity": null, "raman_active": true, "kinetic_energy": "O 82%", "motion": "shifts H₂O groups"}, {"frequency_cm-1": 220, "symmetry": "Au", "relative_intensity": 0, "raman_active": false, "kinetic_energy": "O 69%, Co 16%", "motion": "bends C₁₀H₈O₆ groups"}, {"frequency_cm-1": 236, "symmetry": "Au", "relative_intensity": 4, "raman_active": false, "kinetic_energy": "O 36%, C 34%, H 29%", "motion": "bends C₁₀H₈O₆ groups"}, {"frequency_cm-1": 241, "symmetry": "Ag", "relative_intensity": null, "raman_active": true, "kinetic_energy": "O 44%, C 30%, H 26%", "motion": "bends C₁₀H₈O₆ groups"}, {"frequency_cm-1": 242, "symmetry": "Au", "relative_intensity": 5, "raman_active": false, "kinetic_energy": "O 60%, H 20%", "motion": "shifts H₂O groups"}, {"frequency_cm-1": 245, "symmetry": "Ag", "relative_intensity": null, "raman_active": true, "kinetic_energy": "O 57%, C 22%, H 21%"}, {"frequency_cm-1": 278, "symmetry": "Au", "relative_intensity": 3, "raman_active": false, "kinetic_energy": "O 82%", "motion": "shifts H₂O groups"}, {"frequency_cm-1": 290, "symmetry": "Ag", "relative_intensity": null, "raman_active": true, "kinetic_energy": "O 81%", "motion": "shifts H₂O groups"}, {"frequency_cm-1": 304, "symmetry": "Ag", "relative_intensity": null, "raman_active": true, "kinetic_energy": "O 74%, C 17%"}, {"frequency_cm-1": 343, "symmetry": "Au", "relative_intensity": 3, "raman_active": false, "kinetic_energy": "O 63%, Co 18%", "motion": "stretches Co–O"}, {"frequency_cm-1": 357, "symmetry": "Au", "relative_intensity": 3, "raman_active": false, "kinetic_energy": "O 51%, C 29%, Co 15%", "motion": "bends C₁₀H₈O₆ groups"}, {"frequency_cm-1": 374, "symmetry": "Ag", "relative_intensity": null, "raman_active": true, "kinetic_energy": "O 78%", "motion": "shifts H₂O groups"}, {"frequency_cm-1": 387, "symmetry": "Au", "relative_intensity": 3, "raman_active": false, "kinetic_energy": "O 55%, C 30%", "motion": "bends C₁₀H₈O₆ groups"}, {"frequency_cm-1": 390, "symmetry": "Ag", "relative_intensity": null, "raman_active": true, "kinetic_energy": "C 69%, O 23%", "motion": "bends C₁₀H₈O₆ groups"}, {"frequency_cm-1": 399, "symmetry": "Au", "relative_intensity": 8, "raman_active": false, "kinetic_energy": "O 56%, Co 23%, C 16%", "motion": "stretches Co–O"}, {"frequency_cm-1": 424, "symmetry": "Ag", "relative_intensity": null, "raman_active": true, "kinetic_energy": "O 56%, C 36%", "motion": "bends C₁₀H₈O₆ groups"}, {"frequency_cm-1": 435, "symmetry": "Au", "relative_intensity": 0, "raman_active": false, "kinetic_energy": "C 75%, H 25%", "motion": "bends C₁₀H₈O₆ groups"}, {"frequency_cm-1": 487, "symmetry": "Ag", "relative_intensity": null, "raman_active": true, "kinetic_energy": "H 77%, O 21%", "motion": "turns H₂O groups"}, {"frequency_cm-1": 503, "symmetry": "Au", "relative_intensity": 18, "raman_active": false, "kinetic_energy": "H 62%, O 30%", "motion": "turns H₂O groups"}, {"frequency_cm-1": 517, "symmetry": "Au", "relative_intensity": 0, "raman_active": false, "kinetic_energy": "C 54%, H 41%", "motion": "bends C₁₀H₈O₆ groups"}, {"frequency_cm-1": 538, "symmetry": "Au", "relative_intensity": 1, "raman_active": false, "kinetic_energy": "O 55%, H 27%, C 17%", "motion": "bends C₁₀H₈O₆ groups"}, {"frequency_cm-1": 550, "symmetry": "Ag", "relative_intensity": null, "raman_active": true, "kinetic_energy": "O 48%, C 39%", "motion": "bends C₁₀H₈O₆ groups"}, {"frequency_cm-1": 571, "symmetry": "Ag", "relative_intensity": null, "raman_active": true, "kinetic_energy": "O 46%, C 38%, H 16%", "motion": "bends C₁₀H₈O₆ groups"}, {"frequency_cm-1": 574, "symmetry": "Au", "relative_intensity": 16, "raman_active": false, "kinetic_energy": "H 81%", "motion": "turns H₂O groups"}, {"frequency_cm-1": 601, "symmetry": "Ag", "relative_intensity": null, "raman_active": true, "kinetic_energy": "H 63%, C 19%, O 18%", "motion": "turns H₂O groups"}, {"frequency_cm-1": 618, "symmetry": "Ag", "relative_intensity": null, "raman_active": true, "kinetic_energy": "H 47%, C 35%, O 18%", "motion": "bends C₁₀H₈O₆ groups"}, {"frequency_cm-1": 618, "symmetry": "Au", "relative_intensity": 5, "raman_active": false, "kinetic_energy": "C 43%, H 37%, O 20%", "motion": "bends C₁₀H₈O₆ groups"}, {"frequency_cm-1": 654, "symmetry": "Ag", "relative_intensity": null, "raman_active": true, "kinetic_energy": "C 86%", "motion": "bends C₁₀H₈O₆ groups"}, {"frequency_cm-1": 680, "symmetry": "Au", "relative_intensity": 24, "raman_active": false, "kinetic_energy": "H 74%, O 17%", "motion": "turns H₂O groups"}, {"frequency_cm-1": 694, "symmetry": "Ag", "relative_intensity": null, "raman_active": true, "kinetic_energy": "H 88%", "motion": "turns H₂O groups"}, {"frequency_cm-1": 702, "symmetry": "Au", "relative_intensity": 0, "raman_active": false, "kinetic_energy": "H 45%, O 32%, C 23%"}, {"frequency_cm-1": 718, "symmetry": "Ag", "relative_intensity": null, "raman_active": true, "kinetic_energy": "C 77%, H 22%", "motion": "bends C₁₀H₈O₆ groups"}, {"frequency_cm-1": 732, "symmetry": "Au", "relative_intensity": 9, "raman_active": false, "kinetic_energy": "H 74%, O 16%", "motion": "turns H₂O groups"}, {"frequency_cm-1": 734, "symmetry": "Ag", "relative_intensity": null, "raman_active": true, "kinetic_energy": "O 46%, C 43%", "motion": "bends C₁₀H₈O₆ groups"}, {"frequency_cm-1": 797, "symmetry": "Ag", "relative_intensity": null, "raman_active": true, "kinetic_energy": "H 76%, C 23%", "motion": "bends C₁₀H₈O₆ groups"}, {"frequency_cm-1": 817, "symmetry": "Au", "relative_intensity": 5, "raman_active": false, "kinetic_energy": "H 46%, C 45%", "motion": "bends C₁₀H₈O₆ groups"}, {"frequency_cm-1": 822, "symmetry": "Ag", "relative_intensity": null, "raman_active": true, "kinetic_energy": "H 97%", "motion": "turns H₂O groups"}, {"frequency_cm-1": 825, "symmetry": "Au", "relative_intensity": 4, "raman_active": false, "kinetic_energy": "O 45%, C 38%, H 17%", "motion": "bends C₁₀H₈O₆ groups"}, {"frequency_cm-1": 858, "symmetry": "Au", "relative_intensity": 3, "raman_active": false, "kinetic_energy": "H 93%", "motion": "turns H₂O groups"}, {"frequency_cm-1": 878, "symmetry": "Ag", "relative_intensity": null, "raman_active": true, "kinetic_energy": "C 65%, O 26%", "motion": "stretches C–C symmetrically"}, {"frequency_cm-1": 909, "symmetry": "Ag", "relative_intensity": null, "raman_active": true, "kinetic_energy": "H 91%", "motion": "turns H₂O groups"}, {"frequency_cm-1": 926, "symmetry": "Ag", "relative_intensity": null, "raman_active": true, "kinetic_energy": "H 73%, C 25%", "motion": "bends C₁₀H₈O₆ groups"}, {"frequency_cm-1": 937, "symmetry": "Ag", "relative_intensity": null, "raman_active": true, "kinetic_energy": "H 64%, C 21%, O 15%"}, {"frequency_cm-1": 954, "symmetry": "Au", "relative_intensity": 1, "raman_active": false, "kinetic_energy": "C 37%, O 32%, H 31%"}, {"frequency_cm-1": 960, "symmetry": "Au", "relative_intensity": 0, "raman_active": false, "kinetic_energy": "H 68%, C 27%", "motion": "bends C₁₀H₈O₆ groups"}, {"frequency_cm-1": 983, "symmetry": "Ag", "relative_intensity": null, "raman_active": true, "kinetic_energy": "H 47%, O 32%, C 21%"}, {"frequency_cm-1": 1018, "symmetry": "Au", "relative_intensity": 5, "raman_active": false, "kinetic_energy": "H 80%", "motion": "turns H₂O groups"}, {"frequency_cm-1": 1020, "symmetry": "Au", "relative_intensity": 0, "raman_active": false, "kinetic_energy": "C 61%, H 37%", "motion": "bends C₁₀H₈O₆ groups"}, {"frequency_cm-1": 1031, "symmetry": "Ag", "relative_intensity": null, "raman_active": true, "kinetic_energy": "C 50%, H 45%", "motion": "bends C₁₀H₈O₆ groups"}, {"frequency_cm-1": 1032, "symmetry": "Au", "relative_intensity": 0, "raman_active": false, "kinetic_energy": "C 49%, H 45%", "motion": "bends C₁₀H₈O₆ groups"}, {"frequency_cm-1": 1076, "symmetry": "Ag", "relative_intensity": null, "raman_active": true, "kinetic_energy": "C 55%, O 37%", "motion": "stretches C–O"}, {"frequency_cm-1": 1081, "symmetry": "Au", "relative_intensity": 10, "raman_active": false, "kinetic_energy": "C 51%, O 40%", "motion": "stretches C–O"}, {"frequency_cm-1": 1143, "symmetry": "Au", "relative_intensity": 2, "raman_active": false, "kinetic_energy": "H 78%, C 21%", "motion": "bends C₁₀H₈O₆ groups"}, {"frequency_cm-1": 1188, "symmetry": "Ag", "relative_intensity": null, "raman_active": true, "kinetic_energy": "H 87%", "motion": "bends C₁₀H₈O₆ groups"}, {"frequency_cm-1": 1242, "symmetry": "Au", "relative_intensity": 8, "raman_active": false, "kinetic_energy": "H 68%, C 22%", "motion": "bends C₁₀H₈O₆ groups"}, {"frequency_cm-1": 1244, "symmetry": "Ag", "relative_intensity": null, "raman_active": true, "kinetic_energy": "H 89%", "motion": "bends C₁₀H₈O₆ groups"}, {"frequency_cm-1": 1252, "symmetry": "Au", "relative_intensity": 17, "raman_active": false, "kinetic_energy": "H 50%, C 35%, O 15%", "motion": "bends C₁₀H₈O₆ groups"}, {"frequency_cm-1": 1286, "symmetry": "Ag", "relative_intensity": null, "raman_active": true, "kinetic_energy": "C 64%, O 29%", "motion": "stretches C–O antisymmetrically"}, {"frequency_cm-1": 1324, "symmetry": "Ag", "relative_intensity": null, "raman_active": true, "kinetic_energy": "H 76%, C 23%", "motion": "bends C₁₀H₈O₆ groups"}, {"frequency_cm-1": 1339, "symmetry": "Au", "relative_intensity": 0, "raman_active": false, "kinetic_energy": "C 49%, H 45%"}, {"frequency_cm-1": 1349, "symmetry": "Ag", "relative_intensity": null, "raman_active": true, "kinetic_energy": "H 63%, C 26%", "motion": "bends C₁₀H₈O₆ groups"}, {"frequency_cm-1": 1368, "symmetry": "Au", "relative_intensity": 6, "raman_active": false, "kinetic_energy": "C 74%, H 18%", "motion": "stretches C–C antisymmetrically"}, {"frequency_cm-1": 1439, "symmetry": "Au", "relative_intensity": 13, "raman_active": false, "kinetic_energy": "C 44%, H 44%"}, {"frequency_cm-1": 1447, "symmetry": "Ag", "relative_intensity": null, "raman_active": true, "kinetic_energy": "C 49%, H 28%, O 22%"}, {"frequency_cm-1": 1448, "symmetry": "Au", "relative_intensity": 3, "raman_active": false, "kinetic_energy": "C 67%, H 21%"}, {"frequency_cm-1": 1463, "symmetry": "Ag", "relative_intensity": null, "raman_active": true, "kinetic_energy": "H 73%, C 20%", "motion": "bends C₁₀H₈O₆ groups"}, {"frequency_cm-1": 1466, "symmetry": "Au", "relative_intensity": 0, "raman_active": false, "kinetic_energy": "H 57%, C 36%", "motion": "bends C₁₀H₈O₆ groups"}, {"frequency_cm-1": 1534, "symmetry": "Au", "relative_intensity": 13, "raman_active": false, "kinetic_energy": "C 58%, H 40%"}, {"frequency_cm-1": 1544, "symmetry": "Au", "relative_intensity": 31, "raman_active": false, "kinetic_energy": "H 68%, C 20%", "motion": "bends H₂O groups"}, {"frequency_cm-1": 1552, "symmetry": "Ag", "relative_intensity": null, "raman_active": true, "kinetic_energy": "H 69%, C 19%", "motion": "bends H₂O groups"}, {"frequency_cm-1": 1594, "symmetry": "Ag", "relative_intensity": null, "raman_active": true, "kinetic_energy": "H 87%", "motion": "bends H₂O groups"}, {"frequency_cm-1": 1594, "symmetry": "Au", "relative_intensity": 8, "raman_active": false, "kinetic_energy": "H 90%", "motion": "bends H₂O groups"}, {"frequency_cm-1": 1611, "symmetry": "Ag", "relative_intensity": null, "raman_active": true, "kinetic_energy": "C 92%", "motion": "stretches C–C"}, {"frequency_cm-1": 1614, "symmetry": "Au", "relative_intensity": 30, "raman_active": false, "kinetic_energy": "C 50%, H 29%, O 20%", "motion": "stretches C–O antisymmetrically"}, {"frequency_cm-1": 1616, "symmetry": "Ag", "relative_intensity": null, "raman_active": true, "kinetic_energy": "C 49%, H 31%, O 20%", "motion": "stretches C–O antisymmetrically"}, {"frequency_cm-1": 1645, "symmetry": "Ag", "relative_intensity": null, "raman_active": true, "kinetic_energy": "C 90%", "motion": "stretches C–C"}, {"frequency_cm-1": 2978, "symmetry": "Au", "relative_intensity": 3, "raman_active": false, "kinetic_energy": "H 94%", "motion": "stretches C–H"}, {"frequency_cm-1": 2979, "symmetry": "Ag", "relative_intensity": null, "raman_active": true, "kinetic_energy": "H 94%", "motion": "stretches C–H"}, {"frequency_cm-1": 3051, "symmetry": "Au", "relative_intensity": 0, "raman_active": false, "kinetic_energy": "H 91%", "motion": "stretches C–H antisymmetrically"}, {"frequency_cm-1": 3052, "symmetry": "Ag", "relative_intensity": null, "raman_active": true, "kinetic_energy": "H 91%", "motion": "stretches C–H antisymmetrically"}, {"frequency_cm-1": 3153, "symmetry": "Au", "relative_intensity": 0, "raman_active": false, "kinetic_energy": "H 92%", "motion": "stretches C–H"}, {"frequency_cm-1": 3155, "symmetry": "Ag", "relative_intensity": null, "raman_active": true, "kinetic_energy": "H 92%", "motion": "stretches C–H"}, {"frequency_cm-1": 3204, "symmetry": "Au", "relative_intensity": 0, "raman_active": false, "kinetic_energy": "H 92%", "motion": "stretches C–H"}, {"frequency_cm-1": 3209, "symmetry": "Ag", "relative_intensity": null, "raman_active": true, "kinetic_energy": "H 92%", "motion": "stretches C–H"}, {"frequency_cm-1": 3256, "symmetry": "Ag", "relative_intensity": null, "raman_active": true, "kinetic_energy": "H 94%", "motion": "stretches O–H"}, {"frequency_cm-1": 3261, "symmetry": "Au", "relative_intensity": 66, "raman_active": false, "kinetic_energy": "H 94%", "motion": "stretches O–H"}, {"frequency_cm-1": 3441, "symmetry": "Au", "relative_intensity": 37, "raman_active": false, "kinetic_energy": "H 96%", "motion": "stretches O–H"}, {"frequency_cm-1": 3444, "symmetry": "Ag", "relative_intensity": null, "raman_active": true, "kinetic_energy": "H 96%", "motion": "stretches O–H"}, {"frequency_cm-1": 3499, "symmetry": "Ag", "relative_intensity": null, "raman_active": true, "kinetic_energy": "H 92%", "motion": "stretches O–H antisymmetrically"}, {"frequency_cm-1": 3499, "symmetry": "Au", "relative_intensity": 100, "raman_active": false, "kinetic_energy": "H 92%", "motion": "stretches O–H antisymmetrically"}, {"frequency_cm-1": 3559, "symmetry": "Ag", "relative_intensity": null, "raman_active": true, "kinetic_energy": "H 94%", "motion": "stretches O–H"}, {"frequency_cm-1": 3573, "symmetry": "Au", "relative_intensity": 44, "raman_active": false, "kinetic_energy": "H 94%", "motion": "stretches O–H"}]}, "ground_state": {"method": "r²SCAN+U+rVV10", "program": "dft", "energy_above_hull_meV_per_atom": 147, "magnetic_order": "ferromagnetic", "kind_of_order_is_decided_in_this_method": false}, "notes_on_the_results": {"notes": ["The Born charges, as means over directions and each element's atoms, are 2.12 for Co, 0.35 for H, 0.52 for C and −1.29 for O. A line's dipole needn't follow from the mean Born charges, since their principal values run from −0.13 to 1.39 for H, from −0.29 to 2.85 for C and from −2.66 to −0.37 for O.", "The remaining notes are on the crystal's structure and ground state.", "Its volume ends 6% smaller than in the measured structure from which it began. The calculation leaves out thermal and zero-point expansion.", "The lowest calculated mixture of competing phases rests on the fitted energy of Co, with which that metal's compounds are usually off by 0.1 eV for each of its atoms, and seldom by over 0.3. Alloys and other metal-rich compounds of Co are left out in r²SCAN+U+rVV10, and one of them might lower the mixture.", "The magnetic order is undecided, since the lowest states are too close to rank with confidence."]}, "run_times": {"this_property": ["r²SCAN+U+rVV10 finite-difference Γ-point phonons with their ground state (37 atoms, 32 k-points, spin-polarised): 14 min on 16 vCPUs (AMD EPYC).", "r²SCAN+U+rVV10 single point with Berry-phase polarisation, 112 runs (37 atoms, 40 k-points, spin-polarised): 11 to 50 s each on 16 vCPUs, summing to 44 min.", "HSE06 single point (37 atoms, 9 k-points, spin-polarised): 27 s on 16 vCPUs (AMD EPYC).", "HSE06 DFPT permittivity and Born charges with their ground state (37 atoms, 9 k-points, further k-points of its own for the field's response, spin-polarised): 6.3 min on 16 vCPUs (Intel Xeon).", "Together these used 17 vCPU-hours."]}}